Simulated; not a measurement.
{"formula": "Ce2IrIn8", "space_group": "P4/mmm", "property": "surface energy and work function", "of": {"face": "(0 0 1)", "terminations": ["CeIn, with 2 In at 2.26 Å beneath it as cut", "2 In, with CeIn at 2.37 Å beneath it as cut"]}, "method": {"name": "r²SCAN on a slab", "program": "dft", "known_error": "In our r²SCAN tests on four faces of Fe and Ni, work functions were 0.25 to 1.0 eV too low, and Fe's mean surface energy matched measurement; other magnets' are untested."}, "notes": ["The slab was started in the crystal's magnetic order, and no other was tried at the face.", "Its f electrons can settle in other orbitals than the crystal's, which isn't checked directly. In our tests that moved a metal's surface energy by about 0.1 J/m², and made an oxide's far too high.", "The surface stress is rough: in our test on one face of a metal, it went from 0.8 to 1.9 N/m with the mesh and the thickness.", "The moments are sizes, for each element's outermost atoms, however deep those lie. Each is within a sphere whose radius is about 0.4 of its atom's shortest bond, so a change in that bond at the face changes the value by that alone.", "The cut breaks 18.1 Ce–In (3.33 Å) and 18.1 In–In (3.34 Å) bonds per nm², for the two new faces together.", "The slab's two sides differ, so its energy and stress are their means, and any pair of numbers is in the order of the terminations.", "The slab is bare and stoichiometric. A learned potential (PET-OMat) chose its cut and starting positions, from which r²SCAN relaxed it, with its middle held. A reconstruction may have been missed, and no other thickness was tried.", "The values leave out spin–orbit coupling.", "The remaining notes are on the crystal's structure and ground state.", "r²SCAN leaves the 4f electron of trivalent Ce at the Fermi level, which can make an insulator a metal. A partly filled 4f shell has several states in r²SCAN, and a calculation can end in one that is up to 0.1 eV per atom above the lowest.", "r²SCAN can give a metal moments that are too large, or that the real one lacks, and can choose the wrong order."], "caution": "Some of these results are doubtful; see the notes after them.", "structure": {"cell": {"a": 4.705, "c": 12.192}, "sites": [["Ce", "2g", 0, 0, 0.3063], ["Ir", "1a", 0, 0, 0], ["In", "2e", 0, 0.5, 0.5], ["In", "2h", 0.5, 0.5, 0.3057], ["In", "4i", 0, 0.5, 0.1204]], "relaxed_in": "r²SCAN", "starting_structure": "a measured one from the Crystallography Open Database", "slab": {"atoms": 22, "thickness_A": 12.2, "surface_cell": {"a": 6.65, "b": 6.65, "gamma": 90.0}}}, "values": {"mean_surface_energy_J_per_m2": 0.86, "work_function_eV": [3.29, 4.21], "mean_tensile_surface_stress_averaged_over_directions_N_per_m": 1.1, "outer_atoms_move_out_from_slab_middle_A": [{"In": -0.09, "Ce": -0.03}, {"In": 0.08}], "moment_within_spheres_of_topmost_atoms_μB": [{"Ce": 1.08}, {"Ce": 1.0}], "their_moment_within_spheres_in_the_crystal_μB": [{"Ce": 0.96}, {"Ce": 0.96}]}, "ground_state": {"method": "r²SCAN", "program": "dft", "energy_above_hull_meV_per_atom": 0, "magnetic_order": "antiferromagnetic"}, "notes_on_the_results": {"notes": ["Those differ slightly, which adds to the error of any difference between the runs, and can by itself fail a check."]}, "run_times": {"this_property": ["The learned potential PET-OMat, first guess at the structure, which DFT may not use (22 atoms): 9 s on 4 vCPUs (AMD EPYC).", "The learned potential PET-OMat, screening and relaxations of candidate slabs, 3 runs (at most 96 atoms): from 37 s (1 face) to 4.2 min (10 faces) on 16 vCPUs (AMD EPYC), summing to 5.5 min.", "r²SCAN relaxation in a fixed cell (44 atoms, 18 k-points, spin-polarised, cell with vacuum, 7 steps): 9.6 min on 16 vCPUs (AMD EPYC).", "r²SCAN single point, 4 runs (spin-polarised): from 1.8 min (22 atoms, 504 k-points) to 10 min (44 atoms, 36 k-points, cell with vacuum) on 16 vCPUs (AMD EPYC), summing to 18 min.", "r²SCAN relaxation in a fixed cell (22 atoms, 36 k-points, spin-polarised, cell with vacuum, 4 steps): 12 min on 16 vCPUs (AMD EPYC).", "r²SCAN relaxation in a fixed cell (66 atoms, 16 k-points, spin-polarised, cell with vacuum, 7 steps): 6.1 h on 32 vCPUs (Intel Xeon).", "r²SCAN single point (22 atoms, 81 k-points, spin-polarised, cell with vacuum): 6.9 min on 16 vCPUs (AMD EPYC).", "r²SCAN single point (66 atoms, 36 k-points, spin-polarised, cell with vacuum): 97 min on 32 vCPUs (AMD EPYC).", "r²SCAN relaxation in a fixed cell, with its SCF unconverged (66 atoms, 16 k-points, spin-polarised, cell with vacuum): 1.9 h on 16 vCPUs (AMD EPYC).", "r²SCAN single point, with its SCF unconverged (66 atoms, 36 k-points, spin-polarised, cell with vacuum): 76 min on 32 vCPUs (AMD EPYC).", "r²SCAN single point, out of memory (66 atoms, 36 k-points, spin-polarised, cell with vacuum): 4 s on 32 vCPUs (AMD EPYC).", "Together these used 331 vCPU-hours.", "These runs were for 3 cuts of its faces together."]}}